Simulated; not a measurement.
{"formula": "CoNiPd4", "space_group": "C2/m", "property": "plasma frequency and Fermi velocity", "method": {"name": "r²SCAN", "program": "The DFT code and BoltzTraP2 26.3.1", "known_error": "In our tests on 28 metals, its plasma frequencies missed the measured ones by 13% in the median and were mostly too high, most of all in the magnets Fe and FeSn, at 1.7 and 2.6 times the measured."}, "notes": ["BoltzTraP2 interpolated the bands from 2400 irreducible k-points. The sums over the Fermi surface are at 300 K, without spin–orbit coupling. The plasma frequency is Drude's, unscreened. All electrons are taken to have one mean free path λ, which isn't calculated. Correlations that make electrons heavier are left out.", "These are the figures of the magnetic order that is given, and can change much with that order.", "The remaining notes are on the crystal's structure and ground state.", "r²SCAN puts the magnetic metals Cr, Fe and Co too low in energy beside many of their compounds, so one that has been made can seem unstable, most of all where that element is among its competing phases.", "r²SCAN can give a metal moments that are too large, or that the real one lacks, and can choose the wrong order."], "caution": "The crystal's structure or ground state is in some doubt; see the notes after the results.", "structure": {"cell": {"a": 13.741, "b": 2.729, "c": 4.727, "beta": 109.98}, "sites": [["Co", "2a", 0, 0, 0], ["Ni", "2d", 0, 0.5, 0.5], ["Pd", "4i", 0.1591, 0, 0.8252], ["Pd", "4i", 0.3414, 0, 0.6736]], "relaxed_in": "r²SCAN", "starting_structure": "a calculated one from the Alexandria database"}, "values": {"plasma_frequency_eV": 4.67, "rms_fermi_velocity_1e5_m_per_s": 4.4, "resistivity_times_mean_free_path_1e-16_ohm_m2": 11.3, "lowest_plasma_frequency_eV": 2.69, "highest_plasma_frequency_eV": 6.08, "resistivity_times_mean_free_path_along_best_axis_1e-16_ohm_m2": 6.74, "resistivity_times_mean_free_path_along_worst_axis_1e-16_ohm_m2": 33.7}, "ground_state": {"method": "r²SCAN", "program": "dft", "energy_above_hull_meV_per_atom": 32, "magnetic_order": "antiferromagnetic"}, "notes_on_the_results": {"notes": ["The plasma frequency is 6.08 eV along b, 4.59 at 3° from c and 2.69 at 3° from the normal to the bc plane, with a root mean square of 4.67. On their own k-mesh, these sums have 0.60 states per eV and atom at the Fermi level.", "The resistivity times λ is 6.74 × 10⁻¹⁶ Ω m² along b, 11.5 at 2° from c and 33.7 at 2° from the normal to the bc plane, with a harmonic mean of 11.3.", "The remaining notes are on the crystal's structure and ground state.", "Another structure of this formula, one built by analogy with a form of NiPd₄Al, in space group Cmmm, lies 29 meV per atom below the crystal."]}, "run_times": {"this_property": ["r²SCAN single point with band energies, 17 runs (12 atoms, 648 k-points, spin-polarised): from 42 s (bands at 300 k-points) to 3.4 min (bands at 320 k-points) on 16 vCPUs, summing to 32 min.", "BoltzTraP2, band interpolation and Boltzmann transport, 4 runs (12 atoms, 42 bands): from 10 s (125 irreducible k-points) to 59 s (2,400 irreducible k-points) on 4 vCPUs (AMD EPYC), summing to 1.8 min.", "Together these used 8.7 vCPU-hours."]}}